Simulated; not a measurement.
{"formula": "Ni(NH3)4(NO2)2", "space_group": "C2/m", "property": "relaxed structure and formation energy", "method": {"name": "r²SCAN+U+rVV10 (U = 2.4 eV on Ni)", "program": "dft", "known_error": "On molecular and organic crystals with hydrogen in our tests, none with a Hubbard U, it put 14 formation energies 0.1 eV per atom below their measured enthalpies, and made volumes 5% too small, on average. Its competing phases and elements may have used any of our builds. Put on one zero, their energies agreed within 0.13 meV per atom in nine of ten, but about one magnetic run in fifty ended in another state."}, "notes": ["A learned potential took the relaxation's first steps, and DFT finished it. No distortion of lower symmetry was looked for, except any that an order of spins or orbitals brings, so the crystal may be unstable against one.", "The hull is built from a list of measured and predicted phases of these elements, in the same method. Most of those were relaxed by a learned potential and then loosely by DFT, which in a few left the potential's cell as it was.", "The energies of the metals with a U, and of O₂, F₂ and Cl₂, each have a shift that is fitted to measured formation enthalpies.", "The formation energy leaves out zero-point energy, which matters with so much hydrogen, and in our tests those of compounds rich in N–H bonds lay 0.06 to 0.19 eV per atom below their measured enthalpies.", "A label such as O1 counts that element's sites, in the structure's order.", "In our tests on oxides of divalent Mn or Ni, the gap in r²SCAN with a U was mostly too narrow, by up to 1.8 eV.", "r²SCAN+U+rVV10 can choose the wrong magnetic order, or give one to a crystal that really has none."], "caution": "Some of these results are doubtful; see the notes after them.", "structure": {"cell": {"a": 10.584, "b": 6.643, "c": 5.79, "beta": 115.07}, "sites": [["Ni", "2a", 0, 0, 0], ["O", "4i", 0.2157, 0, 0.7957], ["O", "4i", 0.3078, 0, 0.2031], ["N", "4i", 0.2007, 0, 0.9999], ["N", "8j", 0.0651, 0.2286, 0.2777], ["H", "8j", 0.0159, 0.3195, 0.7387], ["H", "8j", 0.1087, 0.175, 0.4595], ["H", "8j", 0.1377, 0.3189, 0.2577]], "relaxed_in": "r²SCAN+U+rVV10 (U = 2.4 eV on Ni)", "before_relaxation": {"source": "a measured one, of the deuterated compound, from the Crystallography Open Database", "space_group": "C2/m", "cell": {"a": 10.609, "b": 6.773, "c": 5.879, "beta": 114.86}, "sites": [["Ni", "2a", 0, 0, 0], ["O", "4i", 0.2136, 0, 0.7906], ["O", "4i", 0.3082, 0, 0.1918], ["N", "4i", 0.2006, 0, 0.9938], ["N", "8j", 0.0655, 0.2245, 0.273], ["H", "8j", 0.0146, 0.3136, 0.7431], ["H", "8j", 0.1082, 0.1725, 0.4513], ["H", "8j", 0.1379, 0.3126, 0.2538]]}}, "values": {"formation_energy_eV_per_atom": -0.472, "energy_above_hull_meV_per_atom": 196, "band_gap_eV": 2.19, "gap_is_direct": false, "least_direct_gap_eV": 2.27, "density_g_per_cm3": 1.97, "volume_Å3_per_atom": 8.02, "magnetic_order": "ferromagnetic", "kind_of_order_is_decided_in_this_method": false, "net_moment_μB_per_formula_unit": 2.0, "dimensions_of_bonding": 0, "is_polar": false, "nearest_neighbours_Å": {"N–H": 1.02, "O–N": 1.24, "Ni–N": 2.1}, "neighbours": {"Ni": "6 N (4 at 2.10 and 2 at 2.12 Å) [NiN₆ octahedron]", "O1 and O2": "1 N at 1.24 to 1.26 Å", "N1": "2 O at 1.24 and 1.26 Å (118° apart) and 1 Ni at 2.12 Å", "N2": "3 H at 1.02 Å and 1 Ni at 2.10 Å", "H1, H2 and H3": "1 N at 1.02 Å, facing 1 O at 2.09 to 2.13 Å (N–H···O 165 to 178°)"}, "lowest_mixture_of_other_formulas": [{"formula": "NH3·H2O", "space_group": "Pbca", "share_of_atoms": 0.609, "formation_energy_eV_per_atom": -0.682}, {"formula": "Ni(OH)2", "space_group": "Cm", "share_of_atoms": 0.217, "formation_energy_eV_per_atom": -1.16, "structure_is_from": "OQMD"}, {"formula": "N2", "share_of_atoms": 0.174}], "energy_above_that_mixture_meV_per_atom": 196}, "measured": ["Measured at an unlisted temperature: a = 10.609 Å, b = 6.773 Å, c = 5.879 Å and β = 114.86° (Iversen et al., Acta Crystallographica B, 1996; COD 2101651). That crystal had deuterium in place of hydrogen. The relaxed volume is 3.8% smaller. In the measured cell, the relaxed fractional coordinates put every atom within 0.07 Å of its measured place.", "Measured: density 1.82 g/cm³ (trans, monoclinic, 295 K)."], "notes_on_the_results": {"notes": ["Another state ties with parallel spins, which are shown by convention.", "The lowest orders that were compared lie within 1 meV per magnetic atom of each other, so in this method the crystal would order only below about 10 K, if at all, unless other pairs of spins couple more strongly.", "The strongest bonds, judged by their lengths, form separate NiO₄N₆H₁₂ groups, and the shortest contact between those is O–H at 2.09 Å. Between atoms other than H it is O–N at 3.11 Å.", "The formation energy is relative to Ni's fitted energy, O₂'s fitted energy, N₂ molecules and H₂ molecules.", "Learned potentials relaxed some other structures of this formula and put them higher, and DFT didn't calculate them, so one may still be lower.", "The relaxed crystal is itself among the listed phases, and the Materials Project or the COD lists a sample in its space group.", "The magnetic order is undecided, since the lowest states are too close to rank with confidence.", "The gap depends on the order: in r²SCAN+U+rVV10 and on the same k-points, another state, with opposed spins and no net moment, has a gap that is 0.09 eV wider.", "Occupations of the d shells' natural orbitals, out of 1 for each spin, with U = 2.4 eV on Ni: Ni, majority 1.00 × 3, 0.99, 0.98 and minority 0.99 × 2, 0.97, 0.19 × 2.", "The band gap is indirect, from the zone-boundary point k = (1, 0, −0.5) to a point near k = (0.07, 0, 0.27). Both edges of the gap belong to the majority spin. The least direct gap within one spin lies at the zone-boundary point k = (1, 0, −0.5). Here k is in the reciprocal axes of the conventional cell."]}, "run_times": {"relaxation_and_ground_state": ["The learned potential PET-OMat, first guess at the structure, which DFT may not use (23 atoms): 14 s on 4 vCPUs (AMD EPYC).", "r²SCAN+U+rVV10 single point, 8 runs (spin-polarised): from 4 s (23 atoms, 48 k-points, light settings) to 9 s (46 atoms, 24 k-points, light settings) on 16 vCPUs (AMD EPYC), summing to 50 s.", "r²SCAN+U+rVV10 single point, 3 runs (23 atoms, light settings): from 8 s (32 k-points) to 10 s (32 k-points, spin-polarised) on 4 vCPUs (AMD EPYC), summing to 27 s.", "r²SCAN+U+rVV10 relaxation, 3 runs (spin-polarised): from 15 s (23 atoms, 240 k-points, 2 steps) to 29 s (46 atoms, 120 k-points, 2 steps) on 16 vCPUs (AMD EPYC), summing to 60 s.", "r²SCAN+U+rVV10 single point with band energies, 3 runs (23 atoms, 240 k-points, spin-polarised): from 12 s (bands at 23 k-points) to 14 s (bands at 118 k-points) on 16 vCPUs (AMD EPYC), summing to 39 s.", "Together these used 42 vCPU-minutes."]}}